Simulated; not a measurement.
{"formula": "K4PbNp3O12", "space_group": "Im-3m", "property": "magnetic ordering temperature, exchange couplings and magnons", "method": {"name": "r²SCAN+U (U = 1 eV on Np) fit to collinear orders' energies, with a classical Monte Carlo", "program": "The DFT code and UppASD 6.0.2", "known_error": "Our tests had too few crystals with such spins to give its error."}, "notes": ["The couplings are from the energies of collinear orders, with the relaxed crystal held. 11 runs were made, in cells of up to 40 atoms. The k-meshes have 18 to 27 points.", "The Curie–Weiss temperature is much rougher than an ordering temperature, and can have the wrong sign where couplings compete.", "With the same couplings, quantum spins S would have mean-field and Curie–Weiss temperatures (S + 1)/S times as large as these classical ones.", "With a U the couplings and magnons may still be too strong. Classical spins order too low, which can hide that in the temperature.", "The remaining notes are on the crystal's structure and ground state.", "The ground state's moments on neptunium are the spins alone, without the orbital moments that spin–orbit coupling brings. The real moments on neptunium, and their order, may be quite different, or they may vanish.", "With spin–orbit coupling a gap in r²SCAN+U is usually too narrow, so it needn't be nearer the real one than the gap without.", "r²SCAN+U can choose the wrong magnetic order, or give one to a crystal that really has none."], "caution": "The crystal's structure or ground state is in some doubt; see the notes after the results.", "structure": {"cell": {"a": 8.655}, "sites": [["K", "8c", 0.25, 0.25, 0.25], ["Pb", "2a", 0, 0, 0], ["Np", "6b", 0, 0.5, 0.5], ["O", "12d", 0.25, 0, 0.5], ["O", "12e", 0.2795, 0, 0]], "relaxed_in": "r²SCAN+U (U = 1 eV on Np)", "starting_structure": "a calculated one from the Alexandria database"}, "values": {"neel_temperature_K": null}, "ground_state": {"method": "r²SCAN+U", "program": "dft", "energy_above_hull_meV_per_atom": 1, "magnetic_order": "antiferromagnetic"}, "notes_on_the_results": {"notes": ["Because of the f moments of Np, none of the figures below is given as a value.", "They are fitted to E = −Σ J e·e over pairs of unit vectors, so a positive J favours parallel spins. There are 5 couplings, out to 8.7 Å, which take in those of longer bonds. Of the couplings, 2 are too small to tell from none, and taken as none. The fit misses the energies by 0.03 meV per spin, where those energies span 16 meV per spin. The spins are Np 1.0 μB, by the orders' net moments. Spin–orbit coupling is left out, and the functional describes the f moments of Np badly, so what follows may be far from the truth.", "The chief couplings in meV, each with the first atom's number of such neighbours and how their spins lie: Np–Np −3.99 (4 at 4.33 Å, opposed), −0.10 (8 at 6.12 Å, parallel), −0.82 (2 at 8.65 Å, parallel).", "All of one atom's couplings add up to: Np +13.6 meV. In such a sum each counts as positive where it favours this order. In the model, parallel spins lie 16 meV per spin above this order, with the structure held.", "In the model this order is stable against every small turn, so no spiral, canting or other order lies lower.", "In a classical Monte Carlo (UppASD) it orders at 27 K, against 52 K in mean field. The Curie–Weiss temperature is −71 K for these classical spins.", "Magnons, by UppASD's linear spin-wave theory without anisotropy: their band is 30 meV wide, and long waves travel at 8.5 km/s.", "The remaining notes are on the crystal's structure and ground state.", "The ground state's band edges weren't searched for again with spin–orbit coupling, so its gap with that may be too wide."]}, "run_times": {"this_property": ["r²SCAN+U single point, 4 runs (3×3×3 k-mesh, spin-polarised): from 51 s (20 atoms) to 3.0 min (40 atoms) on 4 vCPUs (Intel Xeon), summing to 6.5 min.", "r²SCAN+U single point, 7 runs (40 atoms, spin-polarised): from 25 s (3×3×3 k-mesh) to 2.8 min (18 k-points) on 16 vCPUs, summing to 10 min.", "UppASD, classical Heisenberg Monte Carlo temperature scan with the model's ground state and spin waves (6 spins and 42 couplings per cell, supercells of some thousands of spins): 16 s on 16 vCPUs (Intel Xeon).", "Together these used 3.2 vCPU-hours."]}}